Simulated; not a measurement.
{"formula": "CrCo2", "space_group": "Cmcm", "property": "magnetic ground state among collinear orders", "method": {"name": "r²SCAN", "program": "dft", "known_error": "On metals of V to Ni other than oxides and halides in our tests, it told rightly whether a magnet has a net moment or is an antiferromagnet in 82 of 96, made strong magnets' net moments 14% too large on average, and gave moments to 13 of 22 that have no magnetic order. Its competing phases and elements may have used any of our builds. Put on one zero, their energies agreed within 0.13 meV per atom in nine of ten, but about one magnetic run in fifty ended in another state."}, "notes": ["The moments are spins alone, and a site's is that within a sphere whose radius is about 0.4 of its atom's shortest bond.", "A label such as Co1 counts that element's sites, in the structure's order.", "r²SCAN puts the magnetic metals Cr, Fe and Co too low in energy beside many of their compounds, so one that has been made can seem unstable, most of all where that element is among its competing phases.", "Plain r²SCAN's moments in the antiferromagnetic metals that we tested were about right where the measured ones are large, but 1 to 2 μB too high where those are about 2 μB or less. Plain r²SCAN also gives moments, small or large, to many metals that have no magnetic order."], "caution": "Some of these results are doubtful; see the notes after them.", "values": {"magnetic_order": "antiferromagnetic", "kind_of_order_is_decided_in_this_method": true, "net_moment_μB_per_formula_unit": 0.0, "site_moments_μB": {"Cr": [1.95, -1.95], "Co1": [1.18, -1.18], "Co2": [1.54, -1.54]}, "list_of_orders": [{"order": "Co opposed to Cr (spins opposed in all of the Co1–Cr pairs at 2.46 Å, none of the Co1–Co1 pairs at 2.46 Å, none of the Co2–Co2 pairs at 2.47 Å, none at 2.49 Å and none of the Co1–Co2 pairs at 3.52 Å) (1.5 μB on Cr)", "energy_meV_per_magnetic_atom": 0}, {"order": "the ground state's order (spins opposed in half of the Co1–Cr pairs at 2.46 Å, all of the Co1–Co1 pairs at 2.46 Å, half of the Co2–Co2 pairs at 2.47 Å, all at 2.49 Å and all of the Co1–Co2 pairs at 3.52 Å)", "energy_meV_per_magnetic_atom": 2.2}, {"order": "spins opposed in half of the Co1–Cr pairs at 2.46 Å, all of the Co1–Co1 pairs at 2.46 Å, half of the Co2–Co2 pairs at 2.47 Å, all at 2.49 Å and none of the Co1–Co2 pairs at 3.52 Å", "energy_meV_per_magnetic_atom": 5.7}]}, "structure": {"cell": {"a": 2.562, "b": 12.79, "c": 4.053}, "sites": [["Cr", "4c", 0, 0.1065, 0.25], ["Co", "4c", 0, 0.4419, 0.25], ["Co", "4c", 0, 0.7755, 0.25]], "relaxed_in": "r²SCAN", "starting_structure": "a calculated one from the Alexandria database"}, "ground_state": {"method": "r²SCAN", "program": "dft", "energy_above_hull_meV_per_atom": 242}, "notes_on_the_results": {"notes": ["By their coarse meshes of k-points, the list's energies can be several meV off.", "Learned potentials relaxed some other structures of this formula and put them higher, and DFT didn't calculate them, so one may still be lower.", "Spins are opposed in half of the Co1–Cr pairs at 2.47 Å and in half of the Co1–Co2 pairs at 2.48 Å.", "This is the lowest state found from 49 collinear starts. The list's distances and energies, per Cr or Co atom, are from rougher runs with fewer k-points, on the structure relaxed from parallel spins. With the two compared states relaxed and with the full k-points, this state lies 11.3 meV per Cr or Co atom below the state that parallel spins led to. The order that is lowest in the list ends 11.3 meV per Cr or Co atom above this one. Some spins of a parallel start turned over by themselves, so there is no relaxed parallel state to compare with. The list leaves out further states, from +15.3 up.", "In its magnetic order, a distortion strains the crystal by up to 0.3% and shifts atoms by up to 0.07 Å, which is averaged out in the structure that is given."]}}